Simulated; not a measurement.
{"formula": "Y3RhC4", "space_group": "Immm", "property": "optical response and colour of a metal", "method": {"name": "r²SCAN", "program": "dft", "known_error": "In our tests on 21 metals, its reflectance near 633 nm missed the measured one by 4 percentage points in the median, but by 19 to 28 in copper, TiN and AuAl₂, and in an earlier test by 38 in VN."}, "notes": ["The spectrum is that of independent particles, without local fields or spin–orbit coupling. The free electrons' damping isn't calculated, but taken as 0.1 eV. The transitions between bands are smeared by 0.1 eV, and their lifetimes, which would smooth peaks and dips, are left out.", "A reflectance is a flat surface's at normal incidence, and the colour is that of its mirror reflection in daylight. They and ε are means over polarisations. The film is free-standing and has that mean ε, and the sunlight is AM1.5G. The sphere is far smaller than the wavelength, and a value for a range is a mean over photon energy. The dip is the lowest clear local minimum from 390 to 750 nm, and its place is only rough.", "The lowest plasmon is taken as the first energy at which ε₁ rises through zero with an ε₂ under 2, or under 5 if that zero is sharp. The strongest peak of energy loss can lie far higher. Over 8 eV ε₁ often grazes zero, so the plasmon can be many eV wide, and another zero could have counted. Its energy hasn't been tested against measurement."], "values": {"unscreened_plasma_energy_of_free_electrons_eV": 3.37, "least_unscreened_plasma_energy_over_polarisations_eV": 1.7, "polarisation_of_plasmon_and_onset": "along b", "lowest_plasmon_eV": 14.26, "interband_onset_eV": null, "reflectance_percent": {"450 nm": 42, "550 nm": 42, "633 nm": 43, "650 nm": 41}, "permittivity_at_633_nm": {"ε1": 4.8, "ε2": 18}, "dip_in_reflectance": {"wavelength_nm": 700, "reflectance_percent": 38}, "interband_ε2": {"0.5 eV": 9.3, "0.75 eV": 9.3, "1 eV": 16, "1.25 eV": 16, "1.5 eV": 15, "2 eV": 18, "3 eV": 10, "5 eV": 7.7}, "colour_CIELAB": {"L*": 71, "a*": 3, "b*": 0, "C*": 3}, "sunlight_absorbed_by_an_opaque_piece_percent": 55, "daylight_through_a_10_nm_film_percent": 34, "width_of_hyperbolic_range_eV": 0.34, "absorption_of_a_small_sphere_in_water_um2_per_um3": {"400 to 700 nm": 14, "700 to 1350 nm": 8.1}, "mean_interband_ε2_from_800_to_2500_nm": 13}, "structure": {"cell": {"a": 3.715, "b": 4.62, "c": 12.998}, "sites": [["Y", "2a", 0, 0, 0], ["Y", "4j", 0.5, 0, 0.3139], ["Rh", "2c", 0.5, 0.5, 0], ["C", "8l", 0, 0.3437, 0.3746]], "relaxed_in": "r²SCAN", "starting_structure": "a guess, made by putting other elements into a known structure and scaling its cell"}, "ground_state": {"method": "r²SCAN", "program": "dft", "energy_above_hull_meV_per_atom": 83, "magnetic_order": "none"}, "notes_on_the_results": {"notes": ["The free electrons' plasma energy is 3.37 eV (3.9 along a, 4.0 along b and 1.7 along c). The plasmon is given for light polarised along b, where the crystal conducts best. That polarisation's ε₁ first rises through zero at 0.78 eV, but with an ε₂ of 13 that is too damped to count as a plasmon. The lowest zero that is sharp, or has little loss, is the plasmon at 14.26 eV.", "Up to 8 eV, the mean ε₂ of the transitions between bands has a local peak of 18 at 2.0 eV. For light polarised along b, the ε₂ of the transitions between bands is already over 1 at 0.3 eV, the lowest energy that is looked at, so no onset is given. A clear window, in which it stays under 1 just above the plasmon, is looked for only where the plasmon lies under 5 eV.", "At 633 nm, by axis, ε is 6.2 + 5.5i along a, 1.0 + 37i along b and 7.0 + 12i along c. Depending on the polarisation, it reflects 27% along a, 63% along b and 39% along c, a contrast of 36 points.", "Between 0.5 and 5 eV, a small sphere of it in water absorbs with its most prominent peak at 1.61 eV, where its cross-section for each volume is 9.5 μm² per μm³ and ε is 2.6 + 5.7i for the polarisation that absorbs most. By 5 eV that cross-section has risen further, to 47. The sphere's plasmon needs ε₁ near −3.5 and a small ε₂.", "From 0.52 eV to 0.86 eV the crystal is hyperbolic: ε₁ is negative for one polarisation and positive for another, and in both larger in size than ε₂. The loss matters least at 0.76 eV, where ε is −13 + 8.1i along a, −1.9 + 14i along b and 22 + 14i along c. Its lower end is set by the positive ε₁, and just beyond it ε is 16 + 16i along c. Its upper end is set by the negative ε₁, and just beyond it ε is −7.2 + 7.6i along a."]}, "run_times": {"this_property": ["r²SCAN single point with independent-particle optics (8 atoms, 576 k-points, 90 bands, k·p interpolation between the k-points): 60 s on 4 vCPUs (AMD EPYC)."]}}